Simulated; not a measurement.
{"formula": "YAc2MoO6", "space_group": "P2_1/c", "property": "relaxed structure and formation energy", "method": {"name": "r²SCAN+U (U = 2.7 eV on Mo)", "program": "our DFT code", "known_error": "On oxides and halides with a U in our tests, it missed measured formation enthalpies by 0.03 eV per atom and volumes by 1% on average."}, "notes": ["The values with spin–orbit coupling rest on a further run, with no atom moved and the spins started along c. All the others leave it out.", "The hull is built from a list of measured and predicted phases of these elements, in the same method. Most of those were relaxed by a learned potential and then loosely by DFT, which in a few left the potential's cell as it was.", "The energies of the metals with a U, and of O₂, F₂ and Cl₂, each have a shift that is fitted to measured formation enthalpies.", "A label such as O1 counts that element's sites, in the structure's order.", "The formation energy is relative to hcp Y (ferromagnetic in r²SCAN, unlike the real metal; the moments lower that metal by about 40 meV per Y atom), fcc Ac, Mo's fitted energy and O₂'s fitted energy.", "Our list of phases has no other structure of this formula, so none was compared.", "In r²SCAN+U, our DFT code puts Mo₂O₃, of which our lists have no measured sample, 0.2 eV per Mo below a mixture of Mo and MoO₂, with the metal at its fitted energy. VASP, whose U acts on other orbitals, puts it 0.1 eV above. So the energy of a reaction in which trivalent Mo changes its valence is unsure by a few tenths of an eV per Mo, which can bear on the energy above the hull. The U also works against Mo–Mo bonds, and removes the pairs of MoO₂'s measured structure.", "Actinium has no stable isotope, so this crystal is radioactive.", "The gap in r²SCAN+U may be too narrow, but a U on Mo or W can also open a gap in a crystal that is really a metal.", "r²SCAN+U can choose the wrong magnetic order, or give one to a crystal that really has none."], "values": {"formation_energy_eV_per_atom": -3.379, "energy_above_hull_meV_per_atom": 11, "band_gap_eV": 3.42, "gap_is_direct": false, "least_direct_gap_eV": 3.64, "density_g_per_cm3": 8.11, "volume_Å3_per_atom": 15.04, "magnetic_order": "antiferromagnetic", "kind_of_order_is_decided_in_this_method": true, "net_moment_μB_per_formula_unit": 0.0, "formation_energy_with_spin_orbit_eV_per_atom": -3.375, "band_gap_with_spin_orbit_eV": 3.41, "dimensions_of_bonding": 3, "is_polar": false, "nearest_neighbours_Å": {"Mo–O": 2.14, "Y–O": 2.24, "Ac–O": 2.49}, "neighbours": {"Y": "6 O at 2.24 Å [YO₆ octahedron]", "Ac": "8 O at 2.49 to 3.03 Å [2 more O at 3.51 to 3.57 Å]", "Mo": "6 O (2 at 2.14 and 4 at 2.15 Å) [MoO₆ octahedron]", "O1": "1 Mo at 2.15 Å, 1 Y at 2.24 Å and 2 Ac at 2.49 and 2.61 Å", "O2": "1 Mo at 2.14 Å, 1 Y at 2.24 Å and 3 Ac (1 at 2.52, 1 at 2.80 and 1 at 3.03 Å)", "O3": "1 Mo at 2.15 Å, 1 Y at 2.24 Å and 3 Ac (1 at 2.52, 1 at 2.82 and 1 at 2.99 Å)"}, "shortest_distances_of_other_pairs_Å": {"Ac–Mo": 3.46, "Y–Ac": 3.47}, "lowest_mixture_of_other_formulas": [{"formula": "AcMoO3", "space_group": "Pnma", "share_of_atoms": 0.5, "formation_energy_eV_per_atom": -2.944, "structure_is_by_analogy": true}, {"formula": "YAcO3", "space_group": "Pnma", "share_of_atoms": 0.5, "formation_energy_eV_per_atom": -3.837, "structure_is_by_analogy": true}], "energy_above_that_mixture_meV_per_atom": 11}, "structure": {"cell": {"a": 5.915, "b": 6.042, "c": 10.266, "beta": 124.92}, "sites": [["Y", "2a", 0, 0, 0], ["Ac", "4e", 0.2618, 0.0449, 0.7505], ["Mo", "2d", 0.5, 0, 0.5], ["O", "4e", 0.1574, 0.0361, 0.256], ["O", "4e", 0.2633, 0.7006, 0.0531], ["O", "4e", 0.3545, 0.2097, 0.0521]], "relaxed_in": "r²SCAN+U (U = 2.7 eV on Mo)", "before_relaxation": {"source": "a calculated one from the Alexandria database", "space_group": "P2_1/c", "cell": {"a": 5.951, "b": 6.116, "c": 10.347, "beta": 124.79}, "sites": [["Y", "2a", 0, 0, 0], ["Ac", "4e", 0.2635, 0.0484, 0.7505], ["Mo", "2d", 0.5, 0, 0.5], ["O", "4e", 0.1501, 0.0414, 0.2553], ["O", "4e", 0.2635, 0.6994, 0.0564], ["O", "4e", 0.3598, 0.2068, 0.0555]]}}, "notes_on_the_results": {"notes": ["DFT reaches this structure both by itself and after a learned potential has taken the relaxation's first steps. No distortion of lower symmetry was looked for, except any that an order of spins or orbitals brings, so the crystal may be unstable against one.", "Through its 6 O, Y shares faces with 2 Ac, edges with 4 Ac, and corners with 2 Ac and 6 Mo. Through its 8 O, Ac shares faces with 1 Y and 1 Mo, edges with 2 Y, 4 Ac and 2 Mo, and corners with 1 Y, 6 Ac and 1 Mo. Through its 6 O, Mo shares faces with 2 Ac, edges with 4 Ac, and corners with 6 Y and 2 Ac.", "Occupations of the d shells' natural orbitals, out of 1 for each spin, with U = 2.7 eV on Mo: Mo, majority 0.98 × 2, 0.96, 0.30, 0.29 and minority 0.26, 0.25, 0.11, 0.10 × 2.", "The band gap is indirect, from the zone-boundary point k = (0.5, 0.5, 0) to Γ. The least direct gap lies at the zone-boundary point k = (0.5, 0.5, −0.5). Here k is in the reciprocal axes of the conventional cell."]}, "run_times": {"relaxation_and_ground_state": ["The learned potential PET-MAD, first guess at the structure, which DFT may not use (20 atoms): 13 s on 4 vCPUs (AMD EPYC).", "Our DFT code, r²SCAN+U single point, 8 runs (20 atoms): from 38 s (24 k-points, light settings) to 1.8 min (36 k-points, spin-polarised) on 4 vCPUs (Intel Xeon), summing to 10 min.", "Our DFT code, r²SCAN+U single point, 8 runs (spin-polarised): from 24 s (40 atoms, 12 k-points, light settings) to 1.8 min (20 atoms, 140 k-points) on 16 vCPUs (Intel Xeon), summing to 5.8 min.", "Our DFT code, r²SCAN+U relaxation, 2 runs (20 atoms, spin-polarised): 92 s (24 k-points, 6 steps) and 3.0 min (36 k-points, 10 steps) on 16 vCPUs (Intel Xeon).", "Our DFT code, r²SCAN+U single point with band energies, 3 runs (20 atoms, spin-polarised): from 30 s (24 k-points, bands at 13 k-points) to 2.8 min (140 k-points, bands at 59 k-points) on 16 vCPUs (Intel Xeon), summing to 5.9 min.", "Our DFT code, r²SCAN+U+SOC single point with band energies (20 atoms, 24 k-points, bands at 13 k-points): 4.2 min on 16 vCPUs (Intel Xeon).", "Together these used 6.2 vCPU-hours."]}}